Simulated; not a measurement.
{"formula": "MgZnSe2", "space_group": "P3m1", "property": "phonon spectrum", "method": {"name": "harmonic phonons by finite displacements in r²SCAN", "program": "Our DFT code for the forces and phonopy 4.13 for the interpolation, with our own scripts for the force constants and sums", "known_error": "In our tests of r²SCAN, 11 of 136 crystals with a measured structure had an imaginary mode, and in 7 crystals whose lowest mode was at 20i to 73i cm⁻¹, VASP's lay within 9 cm⁻¹ of it."}, "notes": ["The force constants are from frozen waves at 8 distinct wavevectors, on a superlattice that is at least 13 Å across.", "The LO–TO splitting is from Born charges and ε∞ found by perturbation theory in our DFT code with r²SCAN.", "The optical frequencies at Γ are without the shift of the longitudinal modes.", "The zone's boundary is listed only where a wave doubles the cell.", "The dispersion's lines are in the reciprocal axes of the conventional cell, and run from Γ up to the wave that doubles the primitive cell. A point with * is interpolated, which is least sure for the lowest branches, and can make a real mode imaginary. At ζ = 0 the longitudinal modes have their shift for that direction.", "A negative frequency is an imaginary one.", "The remaining notes are on the crystal's structure and ground state.", "The gap in r²SCAN is typically 20 to 30% too narrow, by our tests."], "caution": "Some of these results are doubtful; see the notes after them.", "structure": {"cell": {"a": 3.982, "c": 6.545}, "sites": [["Mg", "1a", 0, 0, 0], ["Zn", "1b", "1/3", "2/3", 0.4677], ["Se", "1b", "1/3", "2/3", 0.8312], ["Se", "1c", "2/3", "1/3", 0.311]], "relaxed_in": "r²SCAN", "starting_structure": "a calculated one from the Alexandria database"}, "values": {"has_imaginary_modes": true, "most_imaginary_frequency_cm-1": -26, "most_imaginary_at": "A", "highest_frequency_cm-1": 314, "optical_frequencies_at_gamma_cm-1": [41, 41, 141, 144, 144, 238, 252, 266, 266], "highest_longitudinal_frequency_at_gamma_cm-1": 314, "frequencies_at_zone_boundary_cm-1": {"A": [-26, -26, 44, 44, 98, 135, 144, 144, 241, 267, 267, 305], "M": [27, 70, 73, 92, 109, 152, 159, 165, 221, 235, 270, 303], "L": [57, 59, 68, 74, 118, 148, 149, 178, 222, 236, 268, 300]}, "dispersion_cm-1": {"(ζ, 0, 0)": {"ζ = 0": [0, 0, 0, 41, 50, 141, 144, 182, 238, 252, 266, 314], "ζ = 1/12*": [-11, 14, 34, 48, 61, 140, 144, 182, 238, 247, 266, 314], "ζ = 1/8*": [-10, 22, 49, 53, 71, 139, 145, 181, 236, 242, 266, 314], "ζ = 1/4": [21, 44, 65, 80, 98, 140, 147, 182, 216, 239, 267, 311], "ζ = 3/8*": [27, 64, 69, 89, 107, 149, 151, 177, 213, 238, 269, 306], "ζ = 1/2": [27, 70, 73, 92, 109, 152, 159, 165, 221, 235, 270, 303]}, "(ζ, ζ, 0)": {"ζ = 0": [0, 0, 0, 41, 50, 141, 144, 182, 238, 252, 266, 314], "ζ = 1/6*": [49, 59, 66, 89, 95, 138, 153, 179, 211, 238, 271, 306], "ζ = 1/4": [73, 77, 85, 95, 110, 142, 157, 171, 212, 234, 275, 290], "ζ = 1/3*": [78, 86, 93, 100, 114, 148, 157, 167, 216, 228, 275, 281], "ζ = 1/2": [27, 70, 73, 92, 109, 152, 159, 165, 221, 235, 270, 303]}, "(0, 0, ζ)": {"ζ = 0": [0, 0, 0, 41, 41, 144, 144, 164, 246, 266, 266, 301], "ζ = 1/8*": [-8, -8, 31, 41, 41, 144, 144, 162, 245, 266, 266, 301], "ζ = 1/4*": [-17, -17, 42, 42, 60, 144, 144, 154, 243, 267, 267, 303], "ζ = 3/8*": [-23, -23, 43, 43, 85, 143, 144, 144, 241, 267, 267, 304], "ζ = 1/2": [-26, -26, 44, 44, 98, 135, 144, 144, 241, 267, 267, 305]}}, "density_of_states": {"bin_width_cm-1": 20, "percent_of_modes": [1, 3, 8, 14, 9, 7, 3, 13, 8, 1, 7, 7, 3, 9, 6, 3], "percent_imaginary": 0.5}, "mean_frequency_cm-1": null, "zero_point_energy_meV_per_atom": null, "vibrational_entropy_J_per_K_mol_atoms": null, "isochoric_heat_capacity_J_per_K_mol_atoms": null}, "ground_state": {"method": "r²SCAN", "program": "our DFT code", "energy_above_hull_meV_per_atom": 95, "magnetic_order": "none"}, "notes_on_the_results": {"notes": ["There are imaginary modes at 1 of the 8 wavevectors that were calculated. The lowest calculated mode is 26i cm⁻¹ at A. It has 74% of its kinetic energy on Se and 20% on Mg, and moves the atoms mostly perpendicular to c. Mg moves furthest. So the crystal would distort at 0 K, unless zero-point motion prevents it. Heat can make such a structure stable, which harmonic phonons can't show.", "The sums over the modes don't count as values, since they need every mode to be real. With every imaginary mode, which is 0.5% of all, taken as a real one of the same size, the sums over the zone give a mean frequency of 155 cm⁻¹, a zero-point energy of 28.8 meV per atom, and at 298 K an entropy of 37.4 and a heat capacity of 23.5 J/(K·mol of atoms). The lowest gap in the spectrum runs from 119 to 128 cm⁻¹.", "The remaining notes are on the crystal's structure and ground state.", "Another structure of this formula, one from Alexandria in space group Pna2_1, lies 82 meV per atom below the crystal."]}, "run_times": {"this_property": ["Our DFT code, r²SCAN single point, 29 runs: from 8 s (4 atoms, 288 k-points) to 33 s (8 atoms, 144 k-points) on 4 vCPUs (AMD EPYC), summing to 11 min.", "Our DFT code, r²SCAN single point, 30 runs (16 atoms, 72 k-points): 10 to 23 s each on 16 vCPUs (AMD EPYC), summing to 8.4 min.", "Our DFT code, r²SCAN DFPT permittivity and Born charges with their ground state (4 atoms, 196 k-points, 405-point k-mesh for the density and further k-points of its own for the field's response): 35 s on 4 vCPUs (AMD EPYC).", "phonopy, phonon spectrum and thermal properties from given force constants (4 atoms): 2 s on 4 vCPUs (AMD EPYC).", "phonopy, phonon density of states from given force constants (4 atoms): 2 s on 4 vCPUs (AMD EPYC).", "phonopy, phonon dispersion from given force constants (4 atoms): 2 s on 4 vCPUs (AMD EPYC).", "Together these used 3.1 vCPU-hours."]}}